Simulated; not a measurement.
{"formula": "ScNbMn4", "space_group": "R3m", "property": "Bader charges", "method": {"name": "r²SCAN, with Bader's analysis of the density", "program": "our DFT code", "known_error": "In our tests on over 100 crystals, our DFT code's and VASP's mean charges of an element differed by 0.01 e in the median, and by about 0.3 e at most, in perchlorates, where our DFT code's match a calculation with all the electrons."}, "notes": ["A Bader charge is not an oxidation state: in a salt it's usually smaller, and in an alloy it also counts how the atoms share the space.", "Our own script averages the atoms' charges, and gives any maximum of the density on a bond between two like atoms of a non-metal or metalloid to those atoms.", "Electrons between the atoms, as in an electride, count as an atom's unless the density has a maximum there.", "The remaining notes are on the crystal's structure and ground state.", "r²SCAN can give a metal moments that are too large, or that the real one lacks, and can choose the wrong order.", "r²SCAN's large moments on Mn made several metals' volumes over 5% too large in our tests."], "caution": "The crystal's structure or ground state is in some doubt; see the notes after the results.", "values": {"mean_charges_e": {"Sc": 1.47, "Nb": 0.37, "Mn": -0.46}, "mean_basin_volumes_Å3": {"Sc": 11.1, "Nb": 19.2, "Mn": 15.9}}, "structure": {"cell": {"a": 5.201, "c": 12.012}, "sites": [["Sc", "3a", 0, 0, 0], ["Nb", "3a", 0, 0, 0.251], ["Mn", "3a", 0, 0, 0.6288], ["Mn", "9b", 0.167, 0.833, 0.4628]], "relaxed_in": "r²SCAN", "starting_structure": "a calculated one from the Open Quantum Materials Database"}, "ground_state": {"method": "r²SCAN", "program": "our DFT code", "energy_above_hull_meV_per_atom": 50, "magnetic_order": "ferrimagnetic"}, "notes_on_the_results": {"notes": ["The remaining notes are on the crystal's structure and ground state.", "The crystal's relaxation began in space group F-43m with 6 atoms in the primitive cell, and didn't keep that symmetry.", "Against the structure on which the magnetic orders were first compared, the lowest one's relaxation strains the crystal by up to 4.0%."]}, "run_times": {"this_property": ["Our DFT code, r²SCAN single point with Bader charges (6 atoms, 1,024 k-points, spin-polarised): 96 s on 4 vCPUs (AMD EPYC)."]}}